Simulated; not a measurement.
{"material": "amorphous In₇₃Ga₁₈Zn₉ oxide", "family": "amorphous oxide semiconductors", "design": {"base": "In", "second": "Ga", "second_percent": 18, "third": "Zn", "third_percent": 9, "fourth": null, "fourth_percent": 0}, "nominal_atomic_percent": {"Ga": 7.33, "In": 29.74, "O": 59.27, "Zn": 3.67}, "method": "One cell of this glass, which learned potentials quenched from the melt and DFT then relaxed. One cell's values scatter about the glass's. Springs kept the hot anions from pairing. So fast a quench leaves more disorder than a real glass has, and the composition may really crystallise or unmix. VASP then calculated the cells in r²SCAN+rVV10 at one k-point, without spin. A cell counts as relaxed if no force is over 0.15 eV/Å. A learned potential proposes how the ions follow a strain or a field, and directions in which it slides are pinned. That can leave one cell's modulus a fifth too high. The moduli are Voigt's averages, an upper bound. Neighbours are counted within 1.32 times the cation's usual distance to its three nearest anions, and their means are over the cations. The mean bond length averages each kind of bond's median. The formation energy is from the elements' crystals and molecules, whose runs had their own cutoff and k-meshes, with no correction. The electrons' responses are plain r²SCAN's. ε∞ is from our DFT code, by perturbation theory on a 3×3×3 mesh, with the cells as VASP had relaxed them. The ions' part of κ is VASP's, with Born charges from a finite field at one k-point. The spectrum is VASP's, of independent electrons on a 3×3×3 mesh, with the empty bands raised by HSE06's shift. Tauc's line is fitted where α is 30,000 to 200,000 per cm, and no gap is given where it ends well below the cells' lowest transitions. The index is at 633 nm, from our DFT code's ε∞, with that spectrum's dispersion.", "check_against_measurements": {"summary": "Against measurements on dense films and bulk glasses of oxides and oxynitrides, this method's mean error, and its root-mean-square error in a change, were: density 1% low and 5% (45 cases); Young's modulus 18% low and 21% (29 cases); index 1% high and 3% (34 cases); dielectric constant κ 3% low and 37% (76 cases); Tauc gap 13% low and 23% (31 cases, and 1 with no value). Over amorphous materials of all sorts, they were 1% high and 2% for 50 bond lengths, and 1% high and 13% for 53 coordination numbers. No formation energy or thermal conductivity was compared. Those cases had ε∞ from VASP's finite field at one k-point, so the index and κ with our DFT code's ε∞ haven't been compared with measurements.", "properties": {"density": {"bar": "met", "least_change_taken_as_resolved": "12%"}, "Young's modulus": {"bar": "missed, with an error in a change of 21% (23% among films), against a bar of 11% and 64% for predicting no change", "least_change_taken_as_resolved": "26%"}, "refractive index": {"bar": "missed, with an error in a change of 4.1% among films, against a bar of 3.5% and 19% for predicting no change", "least_change_taken_as_resolved": "7%"}, "dielectric constant κ": {"bar": "missed, with an error in a change of 37% (45% among films), against a bar of 15% and 90% for predicting no change", "least_change_taken_as_resolved": "57%"}, "mean bond length": {"bar": "missed, with an error in a change of 2.7% among films, against a bar of 2% and 22% for predicting no change", "least_change_taken_as_resolved": "4%"}, "mean coordination number": {"bar": "missed, with an error in a change of 13% (15% among films), against a bar of 10% and 69% for predicting no change", "least_change_taken_as_resolved": "17%"}}}, "atoms_in_the_cell": {"Ga": 7, "In": 29, "O": 58, "Zn": 4}, "density_g_per_cm3": 6.742, "youngs_modulus_gpa": 133.794, "mean_coordination": 5.475, "mean_bond_length_angstrom": 2.124, "formation_energy_ev_per_atom": -1.819, "static_dielectric_constant": 14.943, "refractive_index": 2.175, "bulk_modulus_gpa": 127.118, "shear_modulus_gpa": 50.504, "electronic_dielectric_constant": 4.45, "hse06_gap_between_levels_at_gamma_ev": 2.196, "failures": [], "structure_from_the_learned_potential": {"cubic_cell_side_angstrom": 10.744, "positions_angstrom": {"Ga": [[0.572, 2.585, 8.252], [10.005, 7.66, 3.543], [0.347, 9.687, 9.249], [8.141, 1.193, 8.834], [7.952, 5.427, 4.798], [7.146, 8.902, 9.568], [1.375, 9.971, 2.857]], "In": [[2.726, 0.299, 0.38], [3.109, 3.277, 5.571], [8.84, 9.544, 6.663], [3.621, 6.495, 6.206], [0.895, 8.088, 6.09], [1.283, 6.1, 8.58], [4.748, 8.803, 1.655], [7.772, 3.1, 2.949], [7.502, 6.348, 1.216], [3.698, 9.555, 8.656], [8.683, 5.991, 8.28], [4.04, 10.04, 4.576], [5.989, 8.322, 6.813], [0.859, 0.422, 5.868], [2.847, 4.009, 0.346], [2.093, 7.393, 0.699], [8.674, 2.724, 6.03], [9.908, 1.21, 0.52], [6.479, 3.525, 10.722], [6.815, 0.507, 1.452], [5.874, 1.195, 6.059], [9.777, 8.465, 0.793], [5.007, 5.743, 2.85], [10.168, 4.796, 0.76], [3.634, 2.2, 8.576], [7.145, 8.741, 3.808], [2.142, 5.48, 3.229], [5.032, 6.022, 9.419], [0.256, 4.848, 5.645]], "O": [[0.703, 8.307, 2.317], [7.048, 9.822, 5.598], [4.8, 8.018, 5.117], [7.606, 10.254, 8.359], [7.129, 2.173, 4.735], [4.574, 3.683, 9.812], [8.141, 4.279, 1.144], [6.758, 4.894, 3.524], [9.5, 6.596, 1.881], [7.845, 4.848, 6.531], [1.37, 5.406, 1.266], [7.254, 2.142, 7.526], [10.543, 6.51, 7.074], [6.217, 7.471, 2.456], [3.418, 7.119, 2.351], [0.0, 2.908, 1.309], [9.995, 1.578, 9.056], [10.133, 9.025, 4.924], [0.595, 7.944, 10.01], [5.437, 8.248, 8.886], [0.791, 10.696, 1.148], [7.669, 1.7, 10.527], [9.283, 4.123, 4.377], [9.535, 10.058, 10.245], [2.022, 9.596, 5.011], [10.279, 5.222, 9.479], [5.983, 2.402, 1.82], [3.394, 8.933, 0.043], [9.513, 0.768, 5.755], [7.896, 7.807, 7.547], [2.145, 4.982, 6.808], [8.872, 9.197, 2.647], [5.644, 5.605, 0.651], [7.006, 4.886, 9.123], [3.196, 10.106, 2.536], [6.401, 9.556, 0.415], [3.807, 5.204, 4.626], [8.622, 1.197, 2.343], [4.614, 10.33, 6.765], [4.092, 1.567, 4.548], [1.896, 1.881, 6.953], [5.758, 10.171, 3.064], [1.895, 10.619, 9.154], [8.168, 7.498, 10.296], [5.258, 6.018, 7.333], [0.697, 6.548, 4.416], [4.333, 0.636, 9.696], [0.065, 9.638, 7.415], [4.723, 2.921, 6.923], [2.932, 6.001, 9.916], [2.756, 2.076, 1.452], [8.398, 7.139, 4.493], [0.645, 0.737, 3.727], [2.525, 7.81, 7.495], [10.312, 3.496, 7.043], [1.889, 3.101, 9.398], [3.702, 4.241, 2.262], [1.483, 3.644, 4.221]], "Zn": [[4.252, 2.345, 2.739], [6.206, 4.181, 7.408], [1.178, 2.344, 2.719], [9.443, 0.113, 3.781]]}}, "structure_relaxed_by_dft": {"cubic_cell_side_angstrom": 10.724, "positions_angstrom": {"Ga": [[0.581, 2.587, 8.247], [9.977, 7.64, 3.535], [0.345, 9.684, 9.227], [8.134, 1.207, 8.82], [7.929, 5.42, 4.804], [7.157, 8.887, 9.527], [1.372, 9.944, 2.863]], "In": [[2.728, 0.292, 0.385], [3.114, 3.269, 5.557], [8.825, 9.546, 6.642], [3.602, 6.48, 6.186], [0.893, 8.079, 6.082], [1.282, 6.079, 8.569], [4.748, 8.772, 1.632], [7.748, 3.089, 2.95], [7.479, 6.341, 1.185], [3.7, 9.537, 8.627], [8.674, 5.983, 8.281], [4.033, 10.021, 4.554], [5.99, 8.256, 6.786], [0.875, 0.438, 5.855], [2.852, 4.009, 0.342], [2.091, 7.375, 0.693], [8.658, 2.721, 6.021], [9.883, 1.201, 0.54], [6.456, 3.517, 10.702], [6.791, 0.501, 1.442], [5.864, 1.181, 6.061], [9.767, 8.446, 0.792], [4.998, 5.737, 2.858], [10.138, 4.779, 0.774], [3.637, 2.181, 8.558], [7.127, 8.735, 3.796], [2.129, 5.468, 3.222], [5.026, 6.024, 9.385], [0.254, 4.842, 5.64]], "O": [[0.701, 8.278, 2.306], [7.019, 9.799, 5.588], [4.791, 7.988, 5.084], [7.587, 10.255, 8.321], [7.121, 2.14, 4.728], [4.571, 3.673, 9.777], [8.107, 4.272, 1.152], [6.711, 4.854, 3.567], [9.47, 6.573, 1.891], [7.844, 4.84, 6.541], [1.359, 5.402, 1.264], [7.235, 2.159, 7.519], [10.522, 6.504, 7.067], [6.219, 7.449, 2.454], [3.41, 7.117, 2.355], [10.702, 2.902, 1.337], [9.988, 1.577, 9.059], [10.111, 9.019, 4.905], [0.594, 7.929, 9.977], [5.436, 8.231, 8.858], [0.777, 10.662, 1.138], [7.649, 1.697, 10.516], [9.267, 4.12, 4.361], [9.492, 10.031, 10.219], [2.018, 9.569, 4.978], [10.267, 5.189, 9.469], [5.96, 2.396, 1.813], [3.387, 8.907, 0.024], [9.503, 0.779, 5.758], [7.901, 7.807, 7.542], [2.143, 4.964, 6.81], [8.848, 9.18, 2.629], [5.603, 5.613, 0.651], [6.991, 4.894, 9.117], [3.191, 10.096, 2.504], [6.405, 9.518, 0.408], [3.797, 5.183, 4.62], [8.596, 1.193, 2.344], [4.583, 10.312, 6.74], [4.067, 1.556, 4.537], [1.915, 1.888, 6.945], [5.735, 10.154, 3.05], [1.897, 10.628, 9.132], [8.175, 7.466, 10.255], [5.261, 6.026, 7.292], [0.703, 6.543, 4.416], [4.353, 0.623, 9.682], [0.079, 9.633, 7.389], [4.719, 2.913, 6.904], [2.935, 5.992, 9.894], [2.746, 2.075, 1.433], [8.369, 7.138, 4.505], [0.646, 0.745, 3.727], [2.529, 7.8, 7.479], [10.295, 3.489, 7.032], [1.897, 3.107, 9.391], [3.69, 4.234, 2.26], [1.474, 3.638, 4.227]], "Zn": [[4.234, 2.335, 2.731], [6.201, 4.16, 7.403], [1.187, 2.343, 2.723], [9.422, 0.125, 3.784]]}}, "run_times": ["r²SCAN response to a field in our DFT code, 4 runs (98 to 101 atoms): 25 to 35 s each on one H100."]}